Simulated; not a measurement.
{"material": "amorphous HfSiO₄ on InAs", "family": "amorphous insulators on silicon, germanium and other cubic channels", "design": {"channel": "InAs", "host": "Si", "guest": "Hf", "share": 0.5, "nitrogen": 0}, "what": "one cell of amorphous HfSiO₄", "formula": "Hf18O72Si18", "method": "Quenched from the melt with the learned potential PET-MAD, which also gave the vibrations, and relaxed with its cell in r²SCAN (our DFT code). The gap with vibrations is from one snapshot, so its difference from the gap at rest is noisy. A gap is at Γ. It passes over one filled level for every 20 anions, and up to as many empty ones that are spread over fewer than ten atoms. The optical permittivity is from r²SCAN in VASP.", "check_against_measurements": {"summary": "This method failed its check, against internal photoemission from one group on 12 channels and photoemission from seven groups on silicon. Between channels, a change in the insulator's conduction edge over the channel's valence edge was 0.68 eV off (root mean square), where 0.5 was allowed and predicting no change gives 0.70. A change of insulator was 0.69 eV off for electrons, against 0.64, and 0.87 for holes, against 0.92. Without silica, both were about twice as far off as predicting no change. Against internal photoemission, the conduction edges of insulators other than silica lay 0.5 eV too low on silicon, on average, and 0.5 eV too high on germanium. Barriers for holes were 0.7 eV too high on average, and Al₂O₃'s and HfO₂'s on silicon 0.9 to 2.3 eV too high. Nine of the alloy channels weren't compared, SiGe among them. The channel's gap, which the barrier for electrons subtracts, is unchecked, as are the density, the permittivity and the bonds.", "properties": {}}, "caveats": ["By our own rule, a cell is partly crystallised if its cations' strongest Bragg peak is over half a perfect crystal's. Glassy ones have 0.15 to 0.4 of it, and some lie between.", "The hybrid's gaps of these glasses can miss those of real films by about 2 eV either way. Silica's is 9.9 eV against a measured 8.9 (Afanas'ev and Stesmans, 2000)."], "quench_ps": 14.1, "partly_crystallised": false, "density_g_cm3": 5.177, "optical_permittivity_zz": 2.987, "gap_ev": {"r2scan": 5.038, "hse06": 6.16, "dielectric_dependent_pbe0": 7.761, "dielectric_dependent_pbe0_with_vibrations": 7.641}, "cations": {"Hf": {"anions_around": 6.056, "median_bond_angstrom": 2.114}, "Si": {"anions_around": 4.0, "median_bond_angstrom": 1.624}}, "largest_force_left_ev_angstrom": 0.033, "structure_from_learned_potential": {"lattice_angstrom": [[11.693, 0.0, 0.0], [0.0, 11.693, 0.0], [0.0, 0.0, 11.693]], "sites_fractional": [["O", 0.7951, 0.3524, 0.755], ["O", 0.5184, 0.7242, 0.3055], ["O", 0.8848, 0.1276, 0.3825], ["O", 0.1241, 0.1324, 0.7132], ["O", 0.6901, 0.8258, 0.3744], ["O", 0.3147, 0.9494, 0.1977], ["Si", 0.8296, 0.8026, 0.3982], ["Si", 0.8041, 0.3204, 0.8917], ["Si", 0.0889, 0.6654, 0.5972], ["O", 0.5718, 0.3908, 0.3082], ["Si", 0.733, 0.1048, 0.0223], ["O", 0.8361, 0.6991, 0.4895], ["O", 0.2704, 0.2861, 0.4183], ["Si", 0.4927, 0.4615, 0.8767], ["Si", 0.2769, 0.159, 0.9623], ["O", 0.5217, 0.9982, 0.5781], ["Hf", 0.4671, 0.0659, 0.1462], ["O", 0.7674, 0.4384, 0.9574], ["O", 0.7633, 0.594, 0.7863], ["O", 0.6222, 0.5859, 0.1286], ["Hf", 0.0764, 0.7055, 0.3012], ["Hf", 0.3772, 0.9218, 0.5616], ["Hf", 0.2816, 0.8434, 0.0611], ["O", 0.0704, 0.2939, 0.3152], ["O", 0.1254, 0.3999, 0.8155], ["O", 0.5411, 0.9539, 0.2572], ["Hf", 0.8067, 0.7204, 0.6662], ["O", 0.2815, 0.9777, 0.689], ["O", 0.1401, 0.1585, 0.9756], ["O", 0.1598, 0.7356, 0.1135], ["Hf", 0.8295, 0.5018, 0.4279], ["O", 0.6726, 0.0045, 0.7482], ["O", 0.3989, 0.457, 0.1611], ["O", 0.8893, 0.9134, 0.4497], ["Si", 0.1616, 0.2101, 0.3784], ["O", 0.9837, 0.3118, 0.118], ["Hf", 0.5843, 0.7159, 0.0015], ["O", 0.777, 0.662, 0.9984], ["O", 0.9372, 0.0709, 0.6005], ["Hf", 0.5174, 0.5407, 0.2497], ["O", 0.7851, 0.9996, 0.947], ["O", 0.4689, 0.3257, 0.5091], ["O", 0.2968, 0.2895, 0.0204], ["Si", 0.8604, 0.0441, 0.488], ["Si", 0.6513, 0.9716, 0.6155], ["Hf", 0.9702, 0.4174, 0.7238], ["Hf", 0.0444, 0.4539, 0.2277], ["O", 0.6774, 0.8333, 0.5972], ["O", 0.6024, 0.0718, 0.0526], ["O", 0.4319, 0.7717, 0.0545], ["Si", 0.2618, 0.1137, 0.7117], ["O", 0.3618, 0.4787, 0.8406], ["Hf", 0.0672, 0.6284, 0.0075], ["Si", 0.3351, 0.3059, 0.5414], ["O", 0.677, 0.7958, 0.1529], ["O", 0.1321, 0.8717, 0.3015], ["O", 0.9507, 0.5411, 0.8866], ["O", 0.2875, 0.4117, 0.6138], ["O", 0.1875, 0.1037, 0.2916], ["O", 0.8042, 0.1391, 0.1359], ["O", 0.6559, 0.6204, 0.6061], ["O", 0.6284, 0.8404, 0.8991], ["Si", 0.2277, 0.9693, 0.3065], ["Hf", 0.0865, 0.3211, 0.9775], ["O", 0.7212, 0.5875, 0.3257], ["O", 0.3036, 0.964, 0.4215], ["O", 0.8908, 0.7626, 0.2793], ["O", 0.9422, 0.3025, 0.884], ["O", 0.2073, 0.6943, 0.6692], ["O", 0.4506, 0.2313, 0.1649], ["O", 0.1242, 0.4677, 0.0629], ["Hf", 0.2334, 0.5127, 0.7428], ["Si", 0.7275, 0.9214, 0.8473], ["O", 0.1109, 0.1489, 0.4907], ["O", 0.5428, 0.5873, 0.9058], ["O", 0.732, 0.2159, 0.9373], ["O", 0.6776, 0.4057, 0.5083], ["O", 0.3141, 0.1618, 0.8293], ["O", 0.4386, 0.7668, 0.5494], ["O", 0.2285, 0.8759, 0.9069], ["Si", 0.4133, 0.3408, 0.0867], ["O", 0.8498, 0.3739, 0.3101], ["O", 0.994, 0.2906, 0.6212], ["Hf", 0.6898, 0.4648, 0.6733], ["O", 0.729, 0.0476, 0.5297], ["Si", 0.8159, 0.5621, 0.9121], ["O", 0.325, 0.1842, 0.6097], ["O", 0.5019, 0.3711, 0.9832], ["O", 0.0998, 0.7055, 0.4681], ["O", 0.563, 0.4136, 0.7673], ["O", 0.8594, 0.5009, 0.6033], ["Si", 0.5994, 0.8321, 0.2625], ["Hf", 0.7864, 0.651, 0.1767], ["Si", 0.5542, 0.4097, 0.4427], ["Hf", 0.8983, 0.2281, 0.2467], ["O", 0.1806, 0.6339, 0.8744], ["Hf", 0.1266, 0.7849, 0.8112], ["O", 0.1634, 0.566, 0.2673], ["O", 0.9913, 0.7358, 0.6717], ["O", 0.0778, 0.5301, 0.6352], ["O", 0.508, 0.5452, 0.4387], ["O", 0.8189, 0.8416, 0.7806], ["O", 0.9479, 0.5886, 0.1398], ["Hf", 0.5763, 0.7078, 0.4847], ["O", 0.3506, 0.0576, 0.02], ["Si", 0.04, 0.1625, 0.6079], ["O", 0.0106, 0.767, 0.9247], ["O", 0.9703, 0.5547, 0.3556]]}, "structure_after_r2scan": {"lattice_angstrom": [[11.663, -0.249, 0.117], [-0.249, 11.345, 0.02], [0.117, 0.02, 11.812]], "sites_fractional": [["O", 0.799, 0.3529, 0.7561], ["O", 0.5225, 0.7187, 0.3062], ["O", 0.8589, 0.1382, 0.3891], ["O", 0.1066, 0.1321, 0.7146], ["O", 0.6935, 0.8274, 0.3752], ["O", 0.3283, 0.945, 0.2159], ["Si", 0.8327, 0.8106, 0.3951], ["Si", 0.8037, 0.3228, 0.8924], ["Si", 0.099, 0.683, 0.5901], ["O", 0.579, 0.3751, 0.3072], ["Si", 0.729, 0.0995, 0.0205], ["O", 0.8403, 0.7008, 0.4815], ["O", 0.2598, 0.2966, 0.4318], ["Si", 0.4946, 0.459, 0.8788], ["Si", 0.2711, 0.1481, 0.9685], ["O", 0.4924, 0.9671, 0.6076], ["Hf", 0.4708, 0.0607, 0.1531], ["O", 0.7688, 0.4442, 0.9553], ["O", 0.7612, 0.5968, 0.7815], ["O", 0.6316, 0.5825, 0.1271], ["Hf", 0.0788, 0.7068, 0.2913], ["Hf", 0.3455, 0.8795, 0.578], ["Hf", 0.2929, 0.8525, 0.0657], ["O", 0.0675, 0.288, 0.3128], ["O", 0.1281, 0.3972, 0.8134], ["O", 0.5524, 0.9596, 0.2649], ["Hf", 0.813, 0.7225, 0.6585], ["O", 0.2455, 0.965, 0.6981], ["O", 0.1338, 0.1458, 0.9814], ["O", 0.163, 0.7406, 0.1098], ["Hf", 0.8299, 0.5074, 0.4255], ["O", 0.6687, 0.0055, 0.7477], ["O", 0.4059, 0.4546, 0.1622], ["O", 0.8817, 0.9247, 0.4592], ["Si", 0.1567, 0.2119, 0.3843], ["O", 0.9869, 0.3015, 0.1166], ["Hf", 0.5891, 0.719, 0.007], ["O", 0.7847, 0.6733, 0.9949], ["O", 0.9077, 0.0907, 0.6072], ["Hf", 0.5298, 0.5323, 0.2527], ["O", 0.7893, 0.0024, 0.9405], ["O", 0.4699, 0.3058, 0.5078], ["O", 0.2968, 0.2824, 0.0247], ["Si", 0.8351, 0.0535, 0.4958], ["Si", 0.629, 0.9627, 0.6232], ["Hf", 0.9745, 0.4299, 0.7227], ["Hf", 0.0419, 0.4537, 0.2179], ["O", 0.6693, 0.8262, 0.5996], ["O", 0.5975, 0.056, 0.0462], ["O", 0.4414, 0.7817, 0.0644], ["Si", 0.2434, 0.1077, 0.7169], ["O", 0.3619, 0.4756, 0.8527], ["Hf", 0.0732, 0.6406, 0.9924], ["Si", 0.335, 0.3026, 0.5469], ["O", 0.6833, 0.8016, 0.1547], ["O", 0.1274, 0.8803, 0.2967], ["O", 0.9513, 0.5544, 0.8753], ["O", 0.3063, 0.4158, 0.6207], ["O", 0.2065, 0.1074, 0.3059], ["O", 0.7955, 0.1332, 0.1357], ["O", 0.6654, 0.6091, 0.5951], ["O", 0.6324, 0.8361, 0.8941], ["Si", 0.2346, 0.968, 0.3184], ["Hf", 0.0857, 0.3145, 0.9761], ["O", 0.723, 0.5872, 0.3208], ["O", 0.2948, 0.9432, 0.4379], ["O", 0.8942, 0.7754, 0.2761], ["O", 0.9412, 0.3061, 0.8868], ["O", 0.2181, 0.7437, 0.6459], ["O", 0.4546, 0.2283, 0.1654], ["O", 0.1198, 0.4721, 0.0501], ["Hf", 0.2427, 0.509, 0.7484], ["Si", 0.7313, 0.9235, 0.8402], ["O", 0.0941, 0.1423, 0.4903], ["O", 0.5467, 0.5882, 0.9101], ["O", 0.7256, 0.2173, 0.941], ["O", 0.6833, 0.3912, 0.506], ["O", 0.3023, 0.1483, 0.834], ["O", 0.4341, 0.7386, 0.5473], ["O", 0.2567, 0.8758, 0.9084], ["Si", 0.4157, 0.3366, 0.0869], ["O", 0.8525, 0.3793, 0.2984], ["O", 0.0032, 0.3043, 0.6183], ["Hf", 0.6923, 0.4559, 0.6699], ["O", 0.7001, 0.0453, 0.5299], ["Si", 0.816, 0.5725, 0.9054], ["O", 0.3111, 0.179, 0.6159], ["O", 0.5048, 0.3644, 0.9818], ["O", 0.1067, 0.7066, 0.4579], ["O", 0.5611, 0.4129, 0.7666], ["O", 0.8672, 0.5073, 0.601], ["Si", 0.6052, 0.8338, 0.2653], ["Hf", 0.7933, 0.6565, 0.1724], ["Si", 0.5603, 0.3919, 0.4408], ["Hf", 0.8905, 0.2241, 0.2467], ["O", 0.1854, 0.6473, 0.8526], ["Hf", 0.146, 0.8147, 0.8027], ["O", 0.1654, 0.564, 0.2599], ["O", 0.9956, 0.7449, 0.661], ["O", 0.0972, 0.5469, 0.6412], ["O", 0.5156, 0.5294, 0.4381], ["O", 0.8234, 0.848, 0.7709], ["O", 0.9553, 0.599, 0.1332], ["Hf", 0.5777, 0.7003, 0.4847], ["O", 0.3426, 0.0492, 0.0329], ["Si", 0.0277, 0.1671, 0.6087], ["O", 0.0275, 0.7878, 0.9167], ["O", 0.9694, 0.5599, 0.346]]}, "run_times": ["r²SCAN and HSE06 on the channel's crystal in our DFT code (8 atoms): 52 s on 16 vCPUs (AMD EPYC).", "melt, quench and vibrations of the glass with PET-MAD, 6 runs (108 atoms): 848 to 2,033 s each on 4 vCPUs (AMD EPYC, Intel Xeon).", "r²SCAN relaxation of the glass in our DFT code, 6 runs (108 atoms): 125 to 521 s each on 16 vCPUs (AMD EPYC, Intel Xeon).", "levels of the glass in our DFT code, once with HSE06 and twice with dielectric-dependent PBE0, 6 runs (108 atoms): 339 to 556 s each on 16 vCPUs (AMD EPYC).", "melt and quench of the insulator on the channel with PET-MAD, 10 runs (262 atoms): 692 to 3,668 s each on 16 vCPUs (AMD EPYC, Intel Xeon).", "r²SCAN relaxation of the stack in our DFT code, 10 runs (262 atoms): 321 to 1,070 s each on 16 vCPUs (AMD EPYC, Intel Xeon)."]}